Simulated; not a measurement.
{"formula": "CeAl2CmO6", "space_group": "Imm2", "property": "electric field gradients and quadrupole couplings", "method": {"name": "r²SCAN+U (U = 1 eV on Ce)", "program": "dft", "known_error": "In our tests on 74 crystals, none a known magnet or with a U, 83 quadrupole couplings lay typically 10% from the measured ones, but small ones can be far off, and in four salts with nearly degenerate d orbitals Fe's Mössbauer splittings were mostly 1.6 to 3 times too large."}, "notes": ["The gradients are for atoms at rest. Vzz is the tensor's principal value of largest size. A coupling is the size of eQVzz/h, for the isotope's tabulated quadrupole moment Q (Stone, IAEA, INDC(NDS)-0833, 2021). A site's number counts its element's sites in the structure's order.", "Spin–orbit coupling is left out, which can move the gradients at and beside Ce and Cm. In our tests it moved some heavy elements' by next to nothing, and Bi's in Bi₂Se₃ by over half.", "The remaining notes are on the crystal's structure and ground state.", "Nearly all the compounds of Cm from which the hull is built are copies of like elements' compounds, so a missing competing phase is likelier than usual.", "In our tests on UO₂, CeO₂ and CeF₃, the gap in r²SCAN+U was about 1 to 3 eV too narrow (against the measured gaps in Chen and Kaltsoyannis, J. Phys. Chem. C 126, 11426, 2022; Lukens et al., Chemical Science, 2023; and Itoh et al., Journal of Luminescence, 2009).", "r²SCAN+U can choose the wrong magnetic order, or give one to a crystal that really has none."], "caution": "Some of these results are doubtful; see the notes after them.", "structure": {"cell": {"a": 5.317, "b": 7.512, "c": 5.343}, "sites": [["Ce", "2a", 0, 0, 0], ["Al", "4d", 0, 0.2501, 0.4987], ["Cm", "2b", 0, 0.5, 0.992], ["O", "2a", 0, 0, 0.5535], ["O", "2b", 0, 0.5, 0.4375], ["O", "8e", 0.2472, 0.2807, 0.7522]], "relaxed_in": "r²SCAN+U (U = 1 eV on Ce)", "starting_structure": "a guess, made by putting other elements into another crystal's structure, with its cell estimated from like compounds, by learned potentials and a fit to DFT's volumes"}, "values": {"sites": {"Ce": {"Vzz_1e21_V_per_m2": null}, "Al": {"Vzz_1e21_V_per_m2": -0.128, "asymmetry": 0.06, "isotope": "27Al", "quadrupole_coupling_size_MHz": 0.452, "highest_NQR_line_MHz": 0.136}, "Cm": {"Vzz_1e21_V_per_m2": null}, "O1": {"Vzz_1e21_V_per_m2": -2.15, "asymmetry": 0.96, "isotope": "17O", "quadrupole_coupling_size_MHz": 1.33, "highest_NQR_line_MHz": 0.354}, "O2": {"Vzz_1e21_V_per_m2": 2.19, "asymmetry": 0.25, "isotope": "17O", "quadrupole_coupling_size_MHz": 1.36, "highest_NQR_line_MHz": 0.403}, "O3": {"Vzz_1e21_V_per_m2": 2.04, "asymmetry": 0.36, "isotope": "17O", "quadrupole_coupling_size_MHz": 1.26, "highest_NQR_line_MHz": 0.37}}}, "ground_state": {"method": "r²SCAN+U", "program": "dft", "energy_above_hull_meV_per_atom": 2, "magnetic_order": "ferrimagnetic"}, "notes_on_the_results": {"notes": ["In 10²¹ V/m², Vzz comes out as −6.7 (asymmetry 0.51) at Ce and −16.9 (asymmetry 0.59) at Cm. That isn't given as a value, since the f shell may be partly filled, and this calculation can't be relied on for which of its orbitals are filled.", "Among the atoms of Al, Vzz lies along 2 different directions.", "By Löwdin's projections, Al's p orbital along the axis of Vzz holds 0.45 electrons, and the two across it 0.46 each on average. These counts move charge from anions to cations, so they compare only between sites with like neighbours, and to about 0.03 electron. In our tests an imbalance of under 0.2 electron followed the gradient poorly.", "The gradients are those of the magnetic state, whose order, uneven filling of the orbitals or slight distortion can give a site a gradient or an asymmetry that the structure's symmetry forbids. Where it makes a site's atoms differ, the largest is given. Vzz runs from −0.128 to −0.097 at Al and from +1.97 to +2.04 at O3. An NQR line leaves out the hyperfine field of that order, which would split it.", "Where the asymmetry is near 1, Vzz's sign and axis say little.", "The remaining notes are on the crystal's structure and ground state.", "The crystal's relaxation began in space group Cm with 10 atoms in the primitive cell, and ended within 0.03 Å of the higher symmetry of space group Imm2.", "The electrons with a U may settle in several states, and this is the lowest that a search found in this cell. An order of f orbitals can distort a crystal far more here than it really does."]}, "run_times": {"this_property": ["r²SCAN+U single point with electric field gradients (10 atoms, 448 k-points, spin-polarised): 1.7 min on 16 vCPUs (Intel Xeon).", "r²SCAN+U single point (10 atoms, 448 k-points, spin-polarised): 2.6 min on 16 vCPUs (Intel Xeon).", "Together these used 69 vCPU-minutes."]}}